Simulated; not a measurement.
{"formula": "C8H24Cu5N34", "space_group": "P-1", "property": "electric field gradients and quadrupole couplings", "method": {"name": "r²SCAN+rVV10", "program": "dft", "known_error": "In our tests on 74 crystals, none a known magnet or with a U, 83 quadrupole couplings lay typically 10% from the measured ones, but small ones can be far off, and in four salts with nearly degenerate d orbitals Fe's Mössbauer splittings were mostly 1.6 to 3 times too large."}, "notes": ["The gradients are for atoms at rest. Vzz is the tensor's principal value of largest size. A coupling is the size of eQVzz/h, for the isotope's tabulated quadrupole moment Q (Stone, IAEA, INDC(NDS)-0833, 2021). A site's number counts its element's sites in the structure's order.", "The gradients are those of the magnetic state, whose order, uneven filling of the orbitals or slight distortion can give a site a gradient or an asymmetry that the structure's symmetry forbids. Where it makes a site's atoms differ, the largest is given. An NQR line leaves out the hyperfine field of that order, which would split it.", "Our tests had no ²H, and no ¹⁴N in a molecule. Where water or a CH₃, NH₃ or NH₄ group turns, a measured coupling is an average, and can be far smaller.", "The remaining notes are on the crystal's structure and ground state.", "r²SCAN makes azides too stable beside N₂. So an azide can seem stable though the real one would release energy by giving off N₂.", "Without a U, the gap in r²SCAN+rVV10 of a compound with moments on an open d shell can be several times too narrow.", "r²SCAN+rVV10 can choose the wrong magnetic order, or give one to a crystal that really has none."], "caution": "Some of these results are doubtful; see the notes after them.", "values": {"sites": {"Cu1": {"Vzz_1e21_V_per_m2": -8.54, "asymmetry": 0.02, "Vzz_axis": "at 84° to its shortest bond (to N)", "isotope": "63Cu", "quadrupole_coupling_size_MHz": 45.4, "highest_NQR_line_MHz": 22.7}, "Cu2": {"Vzz_1e21_V_per_m2": -8.67, "asymmetry": 0.48, "Vzz_axis": "at 87° to its shortest bond (to N)", "isotope": "63Cu", "quadrupole_coupling_size_MHz": 46.1, "highest_NQR_line_MHz": 23.9}, "Cu3": {"Vzz_1e21_V_per_m2": -8.77, "asymmetry": 0.26, "Vzz_axis": "at 79° to its shortest bond (to N)", "isotope": "63Cu", "quadrupole_coupling_size_MHz": 46.7, "highest_NQR_line_MHz": 23.6}, "C1": {"Vzz_1e21_V_per_m2": 3.24, "asymmetry": 0.34}, "C2": {"Vzz_1e21_V_per_m2": 3.11, "asymmetry": 0.24}, "C3": {"Vzz_1e21_V_per_m2": 3.14, "asymmetry": 0.02}, "C4": {"Vzz_1e21_V_per_m2": 3.04, "asymmetry": 0.1}, "N1": {"Vzz_1e21_V_per_m2": -5.1, "asymmetry": 0.4, "isotope": "14N", "quadrupole_coupling_size_MHz": 2.52, "highest_NQR_line_MHz": 2.14}, "N2": {"Vzz_1e21_V_per_m2": 7.38, "asymmetry": 0.29, "isotope": "14N", "quadrupole_coupling_size_MHz": 3.65, "highest_NQR_line_MHz": 3.0}, "N3": {"Vzz_1e21_V_per_m2": -0.72, "asymmetry": 0.65, "isotope": "14N", "quadrupole_coupling_size_MHz": 0.358, "highest_NQR_line_MHz": 0.326}, "N4": {"Vzz_1e21_V_per_m2": 2.1, "asymmetry": 0.74, "isotope": "14N", "quadrupole_coupling_size_MHz": 1.04, "highest_NQR_line_MHz": 0.97}, "N5": {"Vzz_1e21_V_per_m2": 7.1, "asymmetry": 0.39, "isotope": "14N", "quadrupole_coupling_size_MHz": 3.51, "highest_NQR_line_MHz": 2.98}, "N6": {"Vzz_1e21_V_per_m2": -0.7, "asymmetry": 0.24, "isotope": "14N", "quadrupole_coupling_size_MHz": 0.348, "highest_NQR_line_MHz": 0.281}, "N7": {"Vzz_1e21_V_per_m2": -2.56, "asymmetry": 0.77, "isotope": "14N", "quadrupole_coupling_size_MHz": 1.26, "highest_NQR_line_MHz": 1.19}, "N8": {"Vzz_1e21_V_per_m2": -2.16, "asymmetry": 0.66, "isotope": "14N", "quadrupole_coupling_size_MHz": 1.07, "highest_NQR_line_MHz": 0.978}, "N9": {"Vzz_1e21_V_per_m2": -2.33, "asymmetry": 0.41, "isotope": "14N", "quadrupole_coupling_size_MHz": 1.15, "highest_NQR_line_MHz": 0.981}, "N10": {"Vzz_1e21_V_per_m2": 4.63, "asymmetry": 0.78, "isotope": "14N", "quadrupole_coupling_size_MHz": 2.29, "highest_NQR_line_MHz": 2.16}, "N11": {"Vzz_1e21_V_per_m2": -6.28, "asymmetry": 0.06, "isotope": "14N", "quadrupole_coupling_size_MHz": 3.11, "highest_NQR_line_MHz": 2.37}, "N12": {"Vzz_1e21_V_per_m2": -0.92, "asymmetry": 0.75, "isotope": "14N", "quadrupole_coupling_size_MHz": 0.455, "highest_NQR_line_MHz": 0.427}, "N13": {"Vzz_1e21_V_per_m2": 0.58, "asymmetry": 0.86, "isotope": "14N", "quadrupole_coupling_size_MHz": 0.286, "highest_NQR_line_MHz": 0.275}, "N14": {"Vzz_1e21_V_per_m2": -0.87, "asymmetry": 0.37, "isotope": "14N", "quadrupole_coupling_size_MHz": 0.428, "highest_NQR_line_MHz": 0.36}, "N15": {"Vzz_1e21_V_per_m2": 3.82, "asymmetry": 0.99, "isotope": "14N", "quadrupole_coupling_size_MHz": 1.89, "highest_NQR_line_MHz": 1.89}, "N16": {"Vzz_1e21_V_per_m2": 5.82, "asymmetry": 0.27, "isotope": "14N", "quadrupole_coupling_size_MHz": 2.87, "highest_NQR_line_MHz": 2.35}, "N17": {"Vzz_1e21_V_per_m2": 6.68, "asymmetry": 0.42, "isotope": "14N", "quadrupole_coupling_size_MHz": 3.3, "highest_NQR_line_MHz": 2.82}, "H1": {"Vzz_1e21_V_per_m2": 3.4, "asymmetry": 0.09, "isotope": "2H", "quadrupole_coupling_size_MHz": 0.235, "highest_NQR_line_MHz": 0.181}, "H2": {"Vzz_1e21_V_per_m2": 2.65, "asymmetry": 0.06, "isotope": "2H", "quadrupole_coupling_size_MHz": 0.183, "highest_NQR_line_MHz": 0.14}, "H3": {"Vzz_1e21_V_per_m2": 3.21, "asymmetry": 0.1, "isotope": "2H", "quadrupole_coupling_size_MHz": 0.222, "highest_NQR_line_MHz": 0.172}, "H4": {"Vzz_1e21_V_per_m2": 2.68, "asymmetry": 0.04, "isotope": "2H", "quadrupole_coupling_size_MHz": 0.185, "highest_NQR_line_MHz": 0.141}, "H5": {"Vzz_1e21_V_per_m2": 2.64, "asymmetry": 0.05, "isotope": "2H", "quadrupole_coupling_size_MHz": 0.183, "highest_NQR_line_MHz": 0.139}, "H6": {"Vzz_1e21_V_per_m2": 2.65, "asymmetry": 0.07, "isotope": "2H", "quadrupole_coupling_size_MHz": 0.183, "highest_NQR_line_MHz": 0.14}, "H7": {"Vzz_1e21_V_per_m2": 2.78, "asymmetry": 0.08, "isotope": "2H", "quadrupole_coupling_size_MHz": 0.192, "highest_NQR_line_MHz": 0.148}, "H8": {"Vzz_1e21_V_per_m2": 2.67, "asymmetry": 0.06, "isotope": "2H", "quadrupole_coupling_size_MHz": 0.185, "highest_NQR_line_MHz": 0.141}, "H9": {"Vzz_1e21_V_per_m2": 2.73, "asymmetry": 0.06, "isotope": "2H", "quadrupole_coupling_size_MHz": 0.188, "highest_NQR_line_MHz": 0.144}, "H10": {"Vzz_1e21_V_per_m2": 2.77, "asymmetry": 0.06, "isotope": "2H", "quadrupole_coupling_size_MHz": 0.192, "highest_NQR_line_MHz": 0.147}, "H11": {"Vzz_1e21_V_per_m2": 2.67, "asymmetry": 0.06, "isotope": "2H", "quadrupole_coupling_size_MHz": 0.184, "highest_NQR_line_MHz": 0.141}, "H12": {"Vzz_1e21_V_per_m2": 2.81, "asymmetry": 0.06, "isotope": "2H", "quadrupole_coupling_size_MHz": 0.194, "highest_NQR_line_MHz": 0.148}}}, "structure": {"cell": {"a": 7.543, "b": 9.247, "c": 11.048, "alpha": 112.08, "beta": 91.33, "gamma": 94.96}, "sites": [["Cu", "1a", 0, 0, 0], ["Cu", "2i", 0.3098, 0.6344, 0.1797], ["Cu", "2i", 0.3595, 0.9031, 0.0543], ["C", "2i", -0.0071, 0.6828, 0.3237], ["C", "2i", 0.1506, 0.751, 0.4212], ["C", "2i", 0.2798, 0.5021, 0.3742], ["C", "2i", 0.4677, 0.746, 0.4534], ["N", "2i", 0.0524, 0.6717, 0.194], ["N", "2i", 0.139, 0.9844, 0.149], ["N", "2i", 0.1524, 0.074, 0.2624], ["N", "2i", 0.1675, 0.1534, 0.371], ["N", "2i", 0.1947, 0.8906, 0.9044], ["N", "2i", 0.1904, 0.7807, 0.802], ["N", "2i", 0.1944, 0.6767, 0.7045], ["N", "2i", 0.1895, 0.277, 0.0438], ["N", "2i", 0.2414, 0.0609, 0.7137], ["N", "2i", 0.2713, 0.5868, 0.9886], ["N", "2i", 0.3057, 0.6617, 0.3725], ["N", "2i", 0.3227, 0.2267, 0.0528], ["N", "2i", 0.3682, 0.5154, 0.9109], ["N", "2i", 0.3877, 0.0886, 0.7536], ["N", "2i", 0.4555, 0.4462, 0.8267], ["N", "2i", 0.4535, 0.1706, 0.0688], ["N", "2i", 0.4568, 0.8816, 0.2104], ["H", "2i", 0.0225, 0.4153, 0.8798], ["H", "2i", 0.0562, 0.4343, 0.6829], ["H", "2i", 0.038, 0.7729, 0.1791], ["H", "2i", 0.1154, 0.2427, 0.6473], ["H", "2i", 0.1204, 0.7515, 0.5175], ["H", "2i", 0.1897, 0.8723, 0.4322], ["H", "2i", 0.1625, 0.4361, 0.3127], ["H", "2i", 0.2632, 0.509, 0.4743], ["H", "2i", 0.3965, 0.4417, 0.3363], ["H", "2i", 0.4181, 0.3176, 0.5848], ["H", "2i", 0.4535, 0.7556, 0.5546], ["H", "2i", 0.4888, 0.8632, 0.4518]], "relaxed_in": "r²SCAN+rVV10", "starting_structure": "a measured one from the Crystallography Open Database"}, "ground_state": {"method": "r²SCAN+rVV10", "program": "dft", "energy_above_hull_meV_per_atom": 376, "magnetic_order": "antiferromagnetic", "kind_of_order_is_decided_in_this_method": false}, "notes_on_the_results": {"notes": ["By Löwdin's projections, Cu1's d orbitals hold 9.35 electrons, and dxy + dx²−y² − (dxz + dyz)/2 − dz² is −0.52, with z along the axis of Vzz; Cu2's d orbitals hold 9.39 electrons, and dxy + dx²−y² − (dxz + dyz)/2 − dz² is −0.48, with z along the axis of Vzz; Cu3's d orbitals hold 9.37 electrons, and dxy + dx²−y² − (dxz + dyz)/2 − dz² is −0.50, with z along the axis of Vzz. These counts move charge from anions to cations, so they compare only between sites with like neighbours, and to about 0.03 electron. A positive imbalance makes Vzz more positive, but uneven p orbitals, which aren't counted, often outweigh it.", "Where the asymmetry is near 1, Vzz's sign and axis say little.", "The remaining notes are on the crystal's structure and ground state.", "Its volume ends 6% smaller than in the measured structure from which it began. The calculation leaves out thermal and zero-point expansion.", "The magnetic order is undecided, since the lowest states are too close to rank with confidence.", "The gap depends on the order: in r²SCAN+rVV10 and on the same k-points, another state, with a net moment of 1.0 μB per formula unit, has a gap that is 0.08 eV wider."]}, "run_times": {"this_property": ["r²SCAN+rVV10 single point with electric field gradients (142 atoms, 32 k-points, spin-polarised): 5.6 min on 16 vCPUs (AMD EPYC).", "r²SCAN+rVV10 single point (142 atoms, 32 k-points, spin-polarised): 7.7 min on 16 vCPUs (AMD EPYC).", "Together these used 3.5 vCPU-hours."]}}